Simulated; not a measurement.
{"formula": "YSc2P3", "space_group": "Immm", "property": "band gap", "method": {"name": "HSE06, without phonons or spin–orbit coupling", "program": "dft", "known_error": "In our tests HSE06 closed several narrow gaps, of up to 0.3 eV, and an optical one of 0.75 eV. A zero can also be false where the real crystal has a lower symmetry."}, "values": {"band_gap_eV": 0.0}, "structure": {"cell": {"a": 3.847, "b": 5.467, "c": 11.537}, "sites": [["Y", "2a", 0, 0, 0], ["Sc", "4i", 0, 0, 0.3344], ["P", "2d", 0.5, 0, 0.5], ["P", "4j", 0.5, 0, 0.1751]], "relaxed_in": "r²SCAN", "starting_structure": "a calculated one from the Alexandria database"}, "ground_state": {"method": "r²SCAN", "program": "dft", "energy_above_hull_meV_per_atom": 31, "band_gap_eV": 0.0, "magnetic_order": "none"}, "run_times": {"this_property": ["HSE06 single point with band energies (6 atoms, 135 k-points, bands at 5 k-points): 13 s on 16 vCPUs (AMD EPYC)."]}}